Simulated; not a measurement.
{"formula": "Na4CuMo3O12", "space_group": "P-1", "property": "magnetic ordering temperature, exchange couplings and magnons", "method": {"name": "r²SCAN+U (U = 3 eV on Cu and 2.7 eV on Mo) fit to collinear orders' energies, with a classical Monte Carlo", "program": "The DFT code and UppASD 6.0.2", "known_error": "Our tests had too few crystals with such spins to give its error."}, "notes": ["The couplings are from the energies of collinear orders, with the relaxed crystal held. 14 runs were made, in cells of up to 160 atoms. The k-meshes have 6 to 12 points.", "Without a U, this fit gave KCuF₃ five times its measured temperature, so with spins on Cu its temperatures may be far too high.", "The Curie–Weiss temperature is much rougher than an ordering temperature, and can have the wrong sign where couplings compete.", "A coupling's neighbours are the number of such pairs that an atom of its first site has, on average.", "With the same couplings, quantum spins S would have mean-field and Curie–Weiss temperatures (S + 1)/S times as large as these classical ones.", "With a U the couplings and magnons may still be too strong. Classical spins order too low, which can hide that in the temperature.", "An element's sites are numbered as they come in the structure.", "The remaining notes are on the crystal's structure and ground state.", "In our tests on ten oxides and oxychlorides of divalent Cu, the gap in r²SCAN with a U missed measured ones by 0.4 eV on average, and was from 1.0 too narrow to 0.4 too wide.", "r²SCAN+U can choose the wrong magnetic order, or give one to a crystal that really has none."], "structure": {"cell": {"a": 9.321, "b": 10.224, "c": 12.946, "alpha": 105.21, "beta": 93.14, "gamma": 106.28}, "sites": [["Na", "1a", 0, 0, 0], ["Na", "1g", 0, 0.5, 0.5], ["Na", "2i", -0.0057, 0.2462, 0.2589], ["Na", "2i", 0.1248, 0.9115, 0.4675], ["Na", "2i", 0.2219, 0.0088, 0.2367], ["Na", "2i", 0.2281, 0.516, 0.739], ["Na", "2i", 0.4411, 0.9995, 0.8754], ["Na", "2i", 0.4806, 0.6383, 0.1072], ["Na", "2i", 0.518, 0.1127, 0.6411], ["Cu", "2i", 0.1414, 0.4237, 0.9641], ["Cu", "2i", 0.4651, 0.5147, 0.3744], ["Mo", "2i", 0.1664, 0.1427, 0.7549], ["Mo", "2i", 0.1671, 0.6245, 0.2433], ["Mo", "2i", 0.1923, 0.7524, 0.9853], ["Mo", "2i", 0.23, 0.2852, 0.4756], ["Mo", "2i", 0.3814, 0.278, 0.1178], ["Mo", "2i", 0.3897, 0.7709, 0.5974], ["O", "2i", -0.0009, 0.7337, 0.0033], ["O", "2i", 0.0381, 0.2694, 0.4776], ["O", "2i", 0.0456, 0.0174, 0.807], ["O", "2i", 0.0415, 0.5072, 0.2996], ["O", "2i", 0.1114, 0.0928, 0.6154], ["O", "2i", 0.121, 0.5635, 0.0978], ["O", "2i", 0.1584, 0.3191, 0.8184], ["O", "2i", 0.1617, 0.7986, 0.2951], ["O", "2i", 0.204, 0.1808, 0.1405], ["O", "2i", 0.2136, 0.8484, 0.8908], ["O", "2i", 0.2189, 0.6762, 0.6311], ["O", "2i", 0.2457, 0.5943, 0.9263], ["O", "2i", 0.2466, 0.1158, 0.4193], ["O", "2i", 0.2706, 0.3886, 0.3823], ["O", "2i", 0.3096, 0.8555, 0.1064], ["O", "2i", 0.3251, 0.3732, 0.6125], ["O", "2i", 0.3556, 0.1415, 0.78], ["O", "2i", 0.3557, 0.8773, 0.5171], ["O", "2i", 0.3571, 0.6309, 0.2745], ["O", "2i", 0.3608, 0.39, 0.0365], ["O", "2i", 0.4675, 0.1572, 0.0468], ["O", "2i", 0.4751, 0.6455, 0.5202], ["O", "2i", 0.4919, 0.1079, 0.2868], ["O", "2i", 0.4987, 0.3863, 0.2427]], "relaxed_in": "r²SCAN+U (U = 3 eV on Cu and 2.7 eV on Mo)", "starting_structure": "a measured one from the Crystallography Open Database"}, "values": {"neel_temperature_K": null, "mean_field_temperature_K": null, "curie_weiss_temperature_K": -24, "model_keeps_the_order": true, "magnon_bandwidth_meV": null, "mean_spins_with_what_they_induce_μB": {"Cu1": 1.0, "Cu2": 1.0}, "chief_couplings": [{"pair": "Cu2–Cu2", "distance_Å": 3.39, "neighbours": 1, "spins": "opposed", "J_meV": -4.87}, {"pair": "Cu1–Cu1", "distance_Å": 3.47, "neighbours": 1, "spins": "opposed", "J_meV": -7.48}, {"pair": "Cu1–Cu1", "distance_Å": 6.38, "neighbours": 1, "spins": "opposed", "J_meV": 0.0}, {"pair": "Cu1–Cu1", "distance_Å": 8.63, "neighbours": 1, "spins": "opposed", "J_meV": -0.01}, {"pair": "Cu1–Cu2", "distance_Å": 5.68, "neighbours": 1, "spins": "parallel", "J_meV": 0.09}, {"pair": "Cu1–Cu2", "distance_Å": 5.91, "neighbours": 1, "spins": "opposed", "J_meV": -0.07}]}, "ground_state": {"method": "r²SCAN+U", "program": "dft", "energy_above_hull_meV_per_atom": 13, "magnetic_order": "antiferromagnetic"}, "notes_on_the_results": {"notes": ["They are fitted to E = −Σ J e·e over pairs of unit vectors, so a positive J favours parallel spins. There are 7 couplings, out to 8.6 Å, which take in those of longer bonds. Of the couplings, 1 is too small to tell from none, and taken as none. The fit misses the energies by 0.00 meV per spin, where those energies span 6.3 meV per spin.", "All of one atom's couplings add up to: Cu1 +7.65, Cu2 +5.03 meV. In such a sum each counts as positive where it favours this order. In the model, parallel spins lie 6.3 meV per spin above this order, with the structure held.", "In the model this order is stable against every small turn, so no spiral, canting or other order lies lower.", "In a classical Monte Carlo (UppASD) it is disordered even at a twenty-fifth of the 29 K of mean field, so no ordering temperature or magnons are given. Its couplings of over a twentieth of the strongest join the spins only into small groups."]}, "run_times": {"this_property": ["r²SCAN+U single point, 14 runs (spin-polarised): from 39 s (80 atoms, 12 k-points) to 3.6 min (160 atoms, 8 k-points) on 16 vCPUs, summing to 28 min.", "UppASD, classical Heisenberg Monte Carlo temperature scan with the model's ground state and spin waves (4 spins and 8 couplings per cell, supercells of some thousands of spins): 6 s on 16 vCPUs (Intel Xeon).", "Together these used 7.5 vCPU-hours."]}}